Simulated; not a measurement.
{"formula": "NaF", "space_group": "Fm-3m", "property": "the gap and the moments in a hybrid functional", "method": {"name": "a hybrid functional, starting from the crystal as relaxed in r²SCAN", "program": "dft", "settings": {"hybrid": "r2SCANh"}, "run_in": "r²SCANh", "as_run": ["The DFT code calculated the crystal as relaxed in r²SCAN, with no atom moved, in r²SCANh, which has 10% exact exchange at every range, with the rest of exchange and correlation from r²SCAN."], "in_general": "Bands and any moments are made self-consistent in the hybrid from the ground state's magnetic order, with atoms held and without spin–orbit coupling. The less a crystal screens, the more exact exchange it needs. In our tests against 125 nonmagnetic solids' measured gaps, HSE06 was mostly nearer where PBE0 gave under 5 eV, which averaged 0.5 too wide. PBE0 was nearer above. Beyond 6.5 eV both fell short. The DFT code gives the levels and the moments, and our own scripts find the band edges among them."}, "notes": ["The DFT code calculated the crystal as relaxed in r²SCAN, with no atom moved, in r²SCANh, which has 10% exact exchange at every range, with the rest of exchange and correlation from r²SCAN."], "structure": {"cell": {"a": 4.594}, "sites": [["Na", "4a", 0, 0, 0], ["F", "4b", 0.5, 0.5, 0.5]], "relaxed_in": "r²SCAN", "starting_structure": "a measured one from the Crystallography Open Database"}, "values": {"band_gap_by_r²SCANh_in_eV": 8.33}, "notes_on_the_results": {"notes": ["Band gap (r²SCANh): 8.33 eV, direct, at Γ. r²SCAN's own gap is 7.28 eV, and direct."]}, "run_times": {"this_calculation": ["r²SCANh single point (2 atoms, 6×6×6 k-mesh): 5 s on 16 vCPUs (Intel Xeon)."]}}